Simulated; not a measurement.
{"formula": "C7H6O3S", "space_group": "P2_1/c", "property": "electric field gradients and quadrupole couplings", "method": {"name": "r²SCAN+rVV10", "program": "dft", "known_error": "In our tests on 74 crystals, 83 quadrupole couplings of various elements lay typically 10% from the measured ones, and within 25% four times in five, though small ones can be far off."}, "notes": ["The gradients are for atoms at rest. Vzz is the tensor's principal value of largest size. A coupling is the size of eQVzz/h, for the isotope's tabulated quadrupole moment Q (Stone, IAEA, INDC(NDS)-0833, 2021). A site's number counts its element's sites in the structure's order.", "Our tests had no ²H. Where water or a CH₃, NH₃ or NH₄ group turns, a measured coupling is an average, and can be far smaller.", "The remaining notes are on the crystal's structure and ground state.", "In a crystal of molecules, the gap in r²SCAN+rVV10 was typically 35 to 45% narrower than by G₀W₀ in our tests."], "caution": "Some of these results are doubtful; see the notes after them.", "structure": {"cell": {"a": 10.769, "b": 3.922, "c": 16.393, "beta": 106.84}, "sites": [["C", "4e", 0.0793, 0.1844, 0.1419], ["C", "4e", 0.1618, 0.1805, 0.6004], ["C", "4e", 0.2295, 0.5334, 0.9879], ["C", "4e", 0.2754, 0.0391, 0.6577], ["C", "4e", 0.2764, 0.0675, 0.7424], ["C", "4e", 0.3653, 0.4994, 0.0459], ["C", "4e", 0.3751, 0.5428, 0.3161], ["H", "4e", -0.0117, 0.4429, 0.6133], ["H", "4e", 0.196, 0.7963, 0.9867], ["H", "4e", 0.2266, 0.0494, 0.4241], ["H", "4e", 0.401, 0.2621, 0.5482], ["H", "4e", 0.4303, 0.6702, 0.0258], ["H", "4e", 0.4593, 0.6673, 0.3028], ["O", "4e", 0.1401, 0.1843, 0.5149], ["O", "4e", 0.3707, -0.0065, 0.8898], ["O", "4e", 0.3711, 0.6029, 0.1322], ["S", "4e", 0.1367, 0.2332, 0.25]], "relaxed_in": "r²SCAN+rVV10", "starting_structure": "a measured one from the Crystallography Open Database"}, "values": {"sites": {"C1": {"Vzz_1e21_V_per_m2": -1.89, "asymmetry": 0.23}, "C2": {"Vzz_1e21_V_per_m2": -2.33, "asymmetry": 0.78}, "C3": {"Vzz_1e21_V_per_m2": 4.8, "asymmetry": 0.23}, "C4": {"Vzz_1e21_V_per_m2": -2.78, "asymmetry": 0.2}, "C5": {"Vzz_1e21_V_per_m2": 1.84, "asymmetry": 0.53}, "C6": {"Vzz_1e21_V_per_m2": 5.01, "asymmetry": 0.21}, "C7": {"Vzz_1e21_V_per_m2": 4.54, "asymmetry": 0.26}, "H1": {"Vzz_1e21_V_per_m2": 2.95, "asymmetry": 0.08, "isotope": "2H", "quadrupole_coupling_size_MHz": 0.204, "highest_NQR_line_MHz": 0.157}, "H2": {"Vzz_1e21_V_per_m2": 2.61, "asymmetry": 0.06, "isotope": "2H", "quadrupole_coupling_size_MHz": 0.181, "highest_NQR_line_MHz": 0.138}, "H3": {"Vzz_1e21_V_per_m2": 2.73, "asymmetry": 0.09, "isotope": "2H", "quadrupole_coupling_size_MHz": 0.189, "highest_NQR_line_MHz": 0.146}, "H4": {"Vzz_1e21_V_per_m2": 2.66, "asymmetry": 0.08, "isotope": "2H", "quadrupole_coupling_size_MHz": 0.184, "highest_NQR_line_MHz": 0.141}, "H5": {"Vzz_1e21_V_per_m2": 2.68, "asymmetry": 0.07, "isotope": "2H", "quadrupole_coupling_size_MHz": 0.185, "highest_NQR_line_MHz": 0.142}, "H6": {"Vzz_1e21_V_per_m2": 2.48, "asymmetry": 0.06, "isotope": "2H", "quadrupole_coupling_size_MHz": 0.172, "highest_NQR_line_MHz": 0.131}, "O1": {"Vzz_1e21_V_per_m2": 17.1, "asymmetry": 0.9, "Vzz_axis": "at 32° to its shortest bond (to C)", "isotope": "17O", "quadrupole_coupling_size_MHz": 10.6, "highest_NQR_line_MHz": 2.84}, "O2": {"Vzz_1e21_V_per_m2": -16.9, "asymmetry": 0.11, "Vzz_axis": "at 90° to its shortest bond (to C)", "isotope": "17O", "quadrupole_coupling_size_MHz": 10.5, "highest_NQR_line_MHz": 3.14}, "O3": {"Vzz_1e21_V_per_m2": 16.4, "asymmetry": 0.82, "Vzz_axis": "at 33° to its shortest bond (to C)", "isotope": "17O", "quadrupole_coupling_size_MHz": 10.1, "highest_NQR_line_MHz": 2.76}, "S": {"Vzz_1e21_V_per_m2": 17.1, "asymmetry": 0.79, "isotope": "33S", "quadrupole_coupling_size_MHz": 28.6, "highest_NQR_line_MHz": 15.8}}}, "ground_state": {"method": "r²SCAN+rVV10", "program": "dft", "energy_above_hull_meV_per_atom": 315, "magnetic_order": "none"}, "notes_on_the_results": {"notes": ["By Löwdin's projections, O1's p orbital along the axis of Vzz holds 1.26 electrons, and the two across it 1.72 each on average; O2's p orbital along the axis of Vzz holds 1.85 electrons, and the two across it 1.45 each on average; O3's p orbital along the axis of Vzz holds 1.26 electrons, and the two across it 1.71 each on average. These counts move charge from anions to cations, so they compare only between sites with like neighbours, and to about 0.03 electron. In our tests such counts followed large changes of a gradient, but not always those of about 10%.", "Where the asymmetry is near 1, Vzz's sign and axis say little.", "The remaining notes are on the crystal's structure and ground state.", "Its cell's b ends 10% shorter than in the measured structure from which it began. The calculation leaves out thermal and zero-point expansion."]}, "run_times": {"this_property": ["r²SCAN+rVV10 single point with electric field gradients (68 atoms, 60 k-points): 36 s on 16 vCPUs (Intel Xeon).", "r²SCAN+rVV10 single point (68 atoms, 60 k-points): 27 s on 16 vCPUs (AMD EPYC).", "Together these used 17 vCPU-minutes."]}}